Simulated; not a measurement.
{"material": "amorphous SiO₂/largely crystalline HfO₂ with an oxide layer of 75% Nb and 25% Be", "family": "dipole layers between amorphous silica and largely crystalline hafnia", "design": {"dopant": "Nb", "codopant": "Be", "share": 25}, "added_cations_1e14_per_cm2": {"Be": 1.81, "Nb": 5.44}, "method": "Learned potentials made this structure. NEP89 quenched the two films, and PET-MAD relaxed them, and then, with every mass set to 25 u, melted the middle of the stack at 5000 K, held it at 3200 K for 4.5 ps, cooled it to 1400 K in 9 ps and then to 100 K, and relaxed it. r²SCAN at 500 eV (PAW, Γ point, dipole correction) then relaxed it for up to 12 steps, towards 0.12 eV/Å. Atoms tagged 0 stayed where the potentials put them, and those tagged 2 moved as one body. The undoped stacks' and crystalline oxides' values were calculated beforehand in the DFT code, with the same PAW files. A threshold shift is the vacuum step of a blank, which is the same stack with a layer of HfO₂, less this stack's.", "check_against_measurements": "This method missed its check: for six elements, differences between mean shifts were 0.32 V off, where 0.25 was allowed and predicting no change gives 0.44. That supports a large change's direction, and not its size. The other quantities are unchecked. No measured shift was compared for Be. No measured shift was compared for Nb.", "limits": "There is no silicon channel, gate metal or fixed charge, and the layer was put at the interface by hand. The potentials have no explicit long-range electrostatics. PET-MAD's energies favour large dipoles more than r²SCAN's do, so it probably exaggerates differences between layers. The slab's free faces can set its gap. The melt's height is fixed by an assumed volume for each oxide, which the added thickness mostly repeats.", "note": "This is one small glass. Its step scatters from glass to glass by 0.6 to 1.2 V, depending on the layer, so only the mean of many is a prediction. A state's shares are as the DFT code divides it among the atoms, and another division would give other shares.", "zero_of_the_shifts": "The blank only adds HfO₂ to HfO₂, which should shift nothing, yet its vacuum step lies 0.26 ± 0.05 V from that of the stack with no layer, for an unknown cause. So the zero of these shifts is unsure by about that much, and those from the blank were mostly more negative than the measured ones. This layer's mean shift is negative from the blank and positive from the stack with no layer, so the calculation doesn't show which way it moves a threshold.", "threshold_shift_of_all_cells_V": {"mean": -0.161, "standard_error": 0.064, "cells": 128, "mean_from_the_stack_with_no_layer": 0.104}, "r2SCAN": {"vacuum_step_hafnia_less_silica_eV": -1.424, "slab_gap_eV": 3.253, "highest_filled_state_shares": {"O": 0.94, "Si": 0.0, "Hf": 0.06, "Nb": 0.0, "Be": 0.0}, "lowest_empty_state_shares": {"O": 0.32, "Si": 0.0, "Hf": 0.03, "Nb": 0.65, "Be": 0.0}, "threshold_shift_V": 0.322, "largest_force_left_eV_per_angstrom": 0.11, "dopants": {"Be": {"effective_coordination_number": 2.92, "oxygen_bond_angstrom": 1.541, "share_of_its_oxygens_on_Si": 0.67, "share_of_its_oxygens_on_Hf": 0.17}, "Nb": {"effective_coordination_number": 4.68, "oxygen_bond_angstrom": 1.92, "share_of_its_oxygens_on_Si": 0.09, "share_of_its_oxygens_on_Hf": 0.59}}, "Si_O_Si_bridges": 45, "oxygens_on_one_Si": 6, "O_O_bonds": 0}, "structure_from_the_learned_potentials": {"cell_angstrom": [10.5, 10.5, 29.0], "elements": "O Si O Si O O Si Si O Si O Si O O O O Si O O O O Si Si O O O Si O O O O O Si O O O O Si O O O O Si O O Si Si Si O O O Si O O Si O O O O O O Si Si O O O O O Si Si Si Si O O O O O Hf O Hf O Hf O O O O Hf O O O Hf O O O Hf Hf O O O O O Hf O O O Hf O O O O O Hf Hf Hf Hf Hf Hf O O Hf O O O O Hf Hf O Hf O O Hf O Hf O O O O Hf Hf Hf O O O O Nb Be O O O O O Nb Nb O O O Nb O O O Be O O Nb O Nb O O O", "tags": "1100011110000011101010000110011010101000100101000000110010011111111111001212111211112212122112111112212212221221121221222122121222221111221212111111111111111111111111111", "positions_angstrom": [[2.483, 10.38, 12.524], [7.028, 2.131, 11.025], [5.775, 4.204, 5.352], [0.482, 7.724, 5.995], [7.397, 4.171, 7.362], [2.978, 3.669, 9.696], [5.54, 10.366, 10.609], [4.346, 7.939, 11.492], [7.048, 3.421, 11.986], [7.151, 4.893, 5.915], [1.87, 5.605, 8.23], [2.647, 4.184, 8.241], [4.549, 8.046, 6.253], [10.038, 4.964, 7.227], [7.061, 2.592, 9.466], [7.18, 5.363, 10.347], [6.423, 6.585, 9.6], [0.224, 9.252, 5.451], [7.636, 7.646, 9.468], [6.677, 8.81, 7.366], [5.645, 1.326, 11.261], [1.114, 0.074, 5.903], [10.056, 5.0, 5.595], [2.691, 8.866, 8.156], [0.391, 0.531, 7.272], [0.422, 6.998, 12.114], [2.689, 3.792, 11.257], [0.072, 7.45, 7.571], [1.223, 1.496, 5.122], [10.238, 5.909, 9.757], [0.325, 1.316, 11.857], [8.544, 4.627, 5.091], [2.95, 9.556, 9.571], [0.797, 4.043, 5.115], [2.687, 2.282, 11.76], [3.434, 2.932, 5.406], [6.9, 10.112, 9.759], [5.918, 7.465, 6.884], [4.088, 4.281, 7.505], [10.306, 6.548, 5.113], [0.032, 5.801, 18.001], [8.363, 1.619, 7.457], [0.286, 5.98, 8.251], [1.306, 4.587, 11.464], [2.669, 10.062, 5.957], [7.685, 4.87, 11.789], [9.507, 0.617, 8.079], [7.537, 9.067, 8.712], [5.611, 6.534, 8.176], [2.092, 7.518, 5.943], [8.942, 9.605, 8.184], [4.738, 3.371, 6.309], [8.218, 1.203, 11.592], [9.78, 1.09, 9.578], [7.131, 2.637, 7.846], [1.788, 3.089, 7.369], [7.436, 5.654, 13.209], [5.706, 2.26, 7.079], [6.842, 6.506, 5.947], [3.396, 1.142, 14.694], [4.394, 10.275, 9.481], [9.609, 0.546, 11.102], [3.861, 5.521, 13.309], [5.263, 6.975, 10.614], [3.869, 4.564, 12.008], [3.005, 8.357, 10.677], [5.234, 9.274, 11.77], [1.928, 0.223, 10.034], [1.848, 0.947, 11.502], [0.107, 5.637, 11.31], [1.808, 2.898, 5.731], [3.081, 8.616, 6.591], [0.174, 0.848, 18.044], [1.925, 9.109, 23.905], [8.983, 0.25, 20.094], [5.425, 9.107, 23.901], [5.406, 2.99, 19.98], [0.334, 6.6, 19.764], [7.49, 8.616, 18.842], [3.676, 2.71, 23.467], [1.888, 2.811, 19.778], [3.642, 1.911, 19.802], [0.525, 0.821, 14.641], [5.762, 9.061, 16.822], [3.678, 4.179, 22.076], [7.178, 4.178, 22.085], [5.237, 4.498, 18.475], [1.934, 6.666, 23.85], [10.42, 8.6, 18.261], [0.175, 4.182, 22.088], [7.175, 2.705, 23.472], [6.433, 6.262, 17.916], [5.442, 0.417, 20.294], [8.925, 6.665, 23.856], [3.556, 6.954, 19.749], [0.168, 1.853, 19.863], [2.189, 10.392, 16.51], [6.344, 7.37, 14.821], [1.924, 5.558, 20.313], [1.929, 3.858, 23.897], [7.179, 1.453, 21.886], [5.413, 9.563, 18.774], [3.684, 6.707, 21.891], [0.168, 1.456, 21.89], [3.766, 0.504, 18.303], [5.428, 5.296, 22.373], [0.173, 9.428, 22.091], [7.178, 6.706, 21.894], [1.878, 2.541, 16.522], [3.674, 9.427, 22.084], [8.923, 3.856, 23.905], [10.016, 7.066, 16.669], [8.819, 4.803, 14.682], [3.677, 7.958, 23.478], [1.888, 9.568, 18.507], [0.175, 7.961, 23.485], [8.925, 5.297, 22.381], [1.773, 8.027, 19.865], [5.427, 1.413, 23.837], [7.176, 7.958, 23.481], [3.674, 1.452, 21.885], [7.03, 0.659, 18.237], [7.178, 9.425, 22.087], [5.427, 6.663, 23.851], [8.867, 10.038, 18.132], [0.174, 2.709, 23.475], [4.039, 2.934, 17.848], [5.426, 0.041, 22.368], [0.178, 6.708, 21.899], [8.923, 9.109, 23.909], [1.924, 0.045, 22.374], [5.423, 3.855, 23.898], [7.061, 6.9, 19.826], [5.505, 5.53, 20.24], [6.944, 3.29, 17.89], [8.871, 6.039, 20.216], [1.924, 1.417, 23.842], [8.924, 0.045, 22.375], [7.182, 1.938, 19.819], [1.928, 5.298, 22.375], [8.763, 1.025, 16.444], [8.922, 1.414, 23.848], [1.375, 7.557, 16.141], [3.736, 5.698, 18.264], [7.12, 2.117, 16.451], [0.001, 8.527, 12.251], [5.351, 8.068, 20.121], [5.045, 5.158, 14.28], [8.961, 2.853, 19.78], [1.889, 0.253, 20.162], [2.992, 8.543, 14.566], [3.485, 1.501, 16.578], [2.211, 10.186, 14.389], [3.999, 7.073, 12.78], [8.552, 8.577, 16.474], [10.026, 3.392, 15.486], [6.85, 7.633, 16.521], [10.309, 6.241, 14.706], [8.288, 5.932, 16.138], [0.633, 8.851, 13.675], [6.2, 6.069, 14.074], [3.63, 8.554, 18.398], [5.449, 1.484, 16.089], [0.189, 1.796, 16.114], [7.45, 3.316, 15.093], [1.487, 7.221, 14.325], [2.411, 5.574, 14.026], [9.746, 9.472, 11.358], [9.32, 4.824, 11.952]]}, "structure_after_r2SCAN": {"cell_angstrom": [10.5, 10.5, 29.0], "elements": "O Si O Si O O Si Si O Si O Si O O O O Si O O O O Si Si O O O Si O O O O O Si O O O O Si O O O O Si O O Si Si Si O O O Si O O Si O O O O O O Si Si O O O O O Si Si Si Si O O O O O Hf O Hf O Hf O O O O Hf O O O Hf O O O Hf Hf O O O O O Hf O O O Hf O O O O O Hf Hf Hf Hf Hf Hf O O Hf O O O O Hf Hf O Hf O O Hf O Hf O O O O Hf Hf Hf O O O O Nb Be O O O O O Nb Nb O O O Nb O O O Be O O Nb O Nb O O O", "tags": "1100011110000011101010000110011010101000100101000000110010011111111111001212111211112212122112111112212212221221121221222122121222221111221212111111111111111111111111111", "positions_angstrom": [[2.305, 10.436, 12.738], [6.97, 2.17, 11.02], [5.775, 4.204, 5.352], [0.482, 7.724, 5.995], [7.397, 4.171, 7.362], [2.893, 3.714, 9.735], [5.514, 10.38, 10.578], [4.265, 8.022, 11.542], [6.914, 3.414, 12.043], [7.151, 4.893, 5.915], [1.87, 5.605, 8.23], [2.647, 4.184, 8.241], [4.549, 8.046, 6.253], [10.038, 4.964, 7.227], [7.054, 2.638, 9.468], [6.949, 5.404, 10.467], [6.317, 6.635, 9.642], [0.224, 9.252, 5.451], [7.569, 7.66, 9.512], [6.677, 8.81, 7.366], [5.591, 1.351, 11.204], [1.114, 0.074, 5.903], [10.056, 5.0, 5.595], [2.691, 8.866, 8.156], [0.391, 0.531, 7.272], [0.196, 6.996, 12.172], [2.501, 3.841, 11.283], [0.072, 7.45, 7.571], [1.223, 1.496, 5.122], [10.19, 5.952, 9.743], [0.246, 1.298, 11.909], [8.544, 4.627, 5.091], [2.9, 9.571, 9.585], [0.797, 4.043, 5.115], [2.593, 2.336, 11.82], [3.434, 2.932, 5.406], [6.876, 10.132, 9.731], [5.918, 7.465, 6.884], [4.088, 4.281, 7.505], [10.306, 6.548, 5.113], [-0.482, 6.004, 18.316], [8.363, 1.619, 7.457], [0.286, 5.98, 8.251], [1.047, 4.515, 11.461], [2.669, 10.062, 5.957], [7.469, 4.904, 11.9], [9.507, 0.617, 8.079], [7.537, 9.067, 8.712], [5.611, 6.534, 8.176], [2.092, 7.518, 5.943], [8.942, 9.605, 8.184], [4.738, 3.371, 6.309], [8.168, 1.251, 11.572], [9.782, 1.116, 9.572], [7.131, 2.637, 7.846], [1.788, 3.089, 7.369], [7.123, 5.624, 13.353], [5.706, 2.26, 7.079], [6.842, 6.506, 5.947], [2.79, 1.32, 14.94], [4.361, 10.25, 9.467], [9.55, 0.573, 11.085], [3.55, 5.704, 13.389], [5.106, 7.078, 10.57], [3.541, 4.768, 12.072], [2.908, 8.422, 10.746], [5.196, 9.334, 11.778], [1.927, 0.25, 10.135], [1.792, 0.965, 11.607], [-0.088, 5.645, 11.322], [1.808, 2.898, 5.731], [3.081, 8.616, 6.591], [-0.39, 0.928, 18.324], [1.277, 9.37, 24.206], [8.388, 0.413, 20.393], [4.777, 9.368, 24.201], [4.74, 3.195, 20.284], [-0.302, 6.89, 20.061], [6.895, 8.792, 19.193], [3.028, 2.97, 23.768], [1.234, 3.02, 20.044], [2.977, 2.107, 20.087], [-0.037, 0.756, 14.849], [5.21, 9.092, 17.103], [3.03, 4.44, 22.377], [6.529, 4.439, 22.386], [4.606, 4.68, 18.766], [1.286, 6.927, 24.15], [9.82, 8.718, 18.587], [-0.473, 4.443, 22.389], [6.526, 2.966, 23.772], [5.881, 6.366, 18.189], [4.804, 0.613, 20.563], [8.276, 6.926, 24.157], [2.927, 7.15, 20.033], [-0.462, 2.022, 20.14], [1.62, 10.527, 16.728], [6.007, 7.401, 14.998], [1.282, 5.831, 20.611], [1.281, 4.118, 24.197], [6.531, 1.714, 22.186], [4.788, 9.732, 19.031], [3.035, 6.968, 22.191], [-0.48, 1.717, 22.191], [3.088, 0.681, 18.594], [4.78, 5.557, 22.674], [-0.475, 9.688, 22.392], [6.53, 6.966, 22.195], [1.23, 2.654, 16.799], [3.026, 9.688, 22.385], [8.275, 4.117, 24.205], [9.497, 7.187, 16.93], [8.309, 4.837, 15.004], [3.028, 8.219, 23.778], [1.275, 9.773, 18.806], [-0.473, 8.222, 23.785], [8.277, 5.558, 22.681], [1.186, 8.292, 20.192], [4.778, 1.674, 24.138], [6.527, 8.218, 23.782], [3.026, 1.713, 22.186], [6.415, 0.792, 18.53], [6.529, 9.686, 22.387], [4.779, 6.924, 24.151], [8.258, 10.163, 18.465], [-0.474, 2.97, 23.776], [3.43, 3.093, 18.092], [4.778, 0.302, 22.668], [-0.471, 6.969, 22.2], [8.275, 9.369, 24.21], [1.276, 0.305, 22.674], [4.775, 4.116, 24.198], [6.431, 7.074, 20.118], [4.857, 5.739, 20.53], [6.29, 3.389, 18.197], [8.245, 6.26, 20.515], [1.275, 1.678, 24.142], [8.276, 0.306, 22.675], [6.505, 2.121, 20.098], [1.28, 5.559, 22.675], [8.176, 1.117, 16.749], [8.273, 1.675, 24.148], [0.769, 7.804, 16.294], [3.124, 5.885, 18.545], [6.509, 2.204, 16.767], [-0.214, 8.522, 12.212], [4.724, 8.268, 20.386], [4.673, 5.237, 14.396], [8.311, 2.992, 20.054], [1.259, 0.484, 20.468], [2.498, 8.627, 14.756], [2.864, 1.66, 16.835], [1.732, 10.274, 14.554], [3.987, 7.211, 12.886], [7.984, 8.653, 16.803], [9.473, 3.327, 15.613], [6.309, 7.69, 16.749], [9.853, 6.235, 14.934], [7.819, 5.996, 16.446], [0.23, 8.906, 13.694], [5.833, 6.15, 14.15], [3.012, 8.733, 18.654], [4.849, 1.536, 16.408], [-0.372, 1.754, 16.326], [6.865, 3.437, 15.45], [0.941, 7.311, 14.493], [2.089, 5.855, 14.07], [9.629, 9.487, 11.278], [9.084, 4.931, 11.945]]}, "run_times": ["melt and quench of 2 cells with the learned potential PET-MAD, 64 runs (169 atoms): 3,645 to 6,798 s each on 4 vCPUs (AMD EPYC).", "r²SCAN relaxation, 128 runs (169 atoms): 113 to 1,267 s each on 16 vCPUs (AMD EPYC, Intel Xeon).", "HSE06 single point, 4 runs (169 atoms): 490 to 841 s each on 16 vCPUs (AMD EPYC, Intel Xeon)."]}